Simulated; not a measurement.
{"formula": "C2H12MoN6O4", "space_group": "P2_1/m", "property": "spin–orbit splittings at the band edges", "method": {"name": "r²SCAN with spin–orbit coupling", "program": "dft", "known_error": "In our tests on 11 semiconductors with no atom heavier than tellurium, r²SCAN's split-off energies were typically 5% under the measured ones (in Carrier and Wei, arXiv:cond-mat/0403409), while its gaps are usually too narrow, and its spin splittings have had only one test against measurement (Sakano et al., arXiv:1205.3005)."}, "notes": ["The bands, and so the gap, were made self-consistent with spin–orbit coupling, with no atom moved.", "The crystal has an inversion, which with time reversal keeps every level twofold, so no band's spins are split.", "Coordinates of k are in the reciprocal axes of the conventional cell.", "The remaining notes are on the crystal's structure and ground state.", "In a crystal of molecules, the gap in r²SCAN+rVV10 was typically 35 to 45% narrower than by G₀W₀ in our tests."], "values": {"r²SCAN_gap_without_the_coupling_eV": 4.65, "r²SCAN_gap_with_the_coupling_eV": 4.65, "valence_top_at": "near k = (0, 0.08, 0)", "conduction_bottom_at": "near k = (0.5, 0.42, 0)", "valence_spin_splitting_meV": 0, "valence_spin_splitting_coefficient_α_eV_Å": 0, "conduction_spin_splitting_meV": 0, "conduction_spin_splitting_coefficient_α_eV_Å": 0}, "structure": {"cell": {"a": 6.451, "b": 7.039, "c": 10.303, "beta": 98.44}, "sites": [["Mo", "2e", 0.2301, 0.25, 0.24], ["C", "2e", 0.4197, 0.25, 0.8882], ["C", "2e", 0.8008, 0.25, 0.4981], ["O", "2e", 0.2467, 0.25, 0.4117], ["O", "2e", 0.4897, 0.25, 0.1999], ["O", "4f", 0.1004, 0.0409, 0.1768], ["N", "2e", 0.6265, 0.25, 0.8904], ["N", "2e", 0.8854, 0.25, 0.6238], ["N", "4f", 0.237, 0.5863, 0.5662], ["N", "4f", 0.3185, 0.0853, 0.8897], ["H", "4f", 0.1015, 0.6272, 0.3235], ["H", "4f", 0.1594, 0.0756, 0.8788], ["H", "4f", 0.2326, 0.0386, 0.5153], ["H", "4f", 0.2936, 0.6273, 0.1195], ["H", "4f", 0.3212, 0.5939, 0.657], ["H", "4f", 0.3965, 0.5379, 0.8774]], "relaxed_in": "r²SCAN+rVV10", "starting_structure": "a calculated one from the Materials Project"}, "ground_state": {"method": "r²SCAN+rVV10", "program": "dft", "energy_above_hull_meV_per_atom": 7, "magnetic_order": "none"}, "notes_on_the_results": {"notes": ["Without the coupling, neither edge is a threefold level that lies clear of the other bands, so no split-off energy is given."]}, "run_times": {"this_property": ["r²SCAN single point, 2 runs (50 atoms): 7 s (24 k-points) and 12 s (90 k-points) on 16 vCPUs (AMD EPYC).", "r²SCAN single point with band energies, 3 runs (50 atoms, 24 k-points): from 8 s (bands at 24 k-points) to 20 s (bands at 74 k-points) on 16 vCPUs (AMD EPYC), summing to 43 s.", "r²SCAN+SOC single point with band energies (50 atoms, 24 k-points, with a search for the band edges over many further k-points): 25 s on 16 vCPUs (AMD EPYC).", "Together these used 23 vCPU-minutes."]}}